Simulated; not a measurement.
{"formula": "CaTiOsO6", "space_group": "C2", "property": "magnetic ground state among collinear orders", "method": {"name": "r²SCAN", "program": "dft", "known_error": "On insulators without a U in our tests, it told rightly whether a magnet has a net moment or is an antiferromagnet in 124 of 135, missed measured ordered moments by 0.4 μB on average, and gave an order to 9 of 22 that really have none. Its competing phases and elements may have used any of our builds. Put on one zero, their energies agreed within 0.13 meV per atom in nine of ten, but about one magnetic run in fifty ended in another state."}, "notes": ["The moments are spins alone, and a site's is that within a sphere whose radius is about 0.4 of its atom's shortest bond. That holds only a third to three quarters of a 4d or 5d ion's spin.", "A label such as O6 counts that element's sites, in the structure's order.", "The values with spin–orbit coupling rest on a further run, with no atom moved and the spins started along c. All the others leave it out.", "The magnetic orders were compared without spin–orbit coupling, which is strong on Os, and can change which is lowest."], "caution": "Some of these results are doubtful; see the notes after them.", "values": {"magnetic_order": "antiferromagnetic", "kind_of_order_is_decided_in_this_method": true, "net_moment_μB_per_formula_unit": 0.0, "site_moments_μB": {"Os": [0.82, -0.82], "O6": [0.13, -0.13], "O1": [0.09, -0.09], "O5": [0.04, -0.04], "O2": [0.04, -0.04], "O4": [0.06, -0.06], "O3": [0.08, -0.08]}, "with_spin_orbit": {"sizes_of_spin_moments_μB": {"Os": 0.78}}, "without_it_on_the_same_k_points": {"sizes_of_spin_moments_μB": {"Os": 0.82}}, "list_of_orders_from_another_structure_or_filling": [{"order": "parallel spins", "energy_meV_per_magnetic_atom": 0}, {"order": "spins opposed in none of the Os–Os pairs at 4.98 Å and 1/3 at 5.12 Å", "energy_meV_per_magnetic_atom": 14.7}, {"order": "spins opposed in none of the Os–Os pairs at 4.98 Å and 2/3 at 5.12 Å", "energy_meV_per_magnetic_atom": 27}, {"order": "spins opposed in all of the Os–Os pairs at 4.98 Å and none at 5.12 Å", "energy_meV_per_magnetic_atom": 30}, {"order": "the ground state's order (spins opposed in half of the Os–Os pairs at 4.98 Å and 2/3 at 5.12 Å)", "energy_meV_per_magnetic_atom": 31}]}, "structure": {"cell": {"a": 11.178, "b": 8.794, "c": 5.172, "beta": 116.77}, "sites": [["Ca", "2a", 0, 0, 0], ["Ca", "2b", 0, 0.4749, 0.5], ["Ti", "4c", 0.2384, 0.815, 0.7552], ["Os", "4c", 0.2431, 0.6545, 0.2538], ["O", "4c", 0.1366, 0.6651, 0.8242], ["O", "4c", 0.1403, 0.8022, 0.3181], ["O", "4c", 0.1455, 0.4859, 0.275], ["O", "4c", 0.1461, 0.9892, 0.7821], ["O", "4c", 0.1466, 0.2912, 0.8278], ["O", "4c", 0.1499, 0.1706, 0.3363]], "relaxed_in": "r²SCAN", "starting_structure": "a calculated one, made by putting other elements into a structure from the Materials Project or the Crystallography Open Database and relaxing it with the learned potential PET-OMat"}, "ground_state": {"method": "r²SCAN", "program": "dft", "energy_above_hull_meV_per_atom": 42}, "notes_on_the_results": {"notes": ["By their coarse meshes of k-points, the list's energies can be several meV off.", "The runs in the list of orders had another structure, spin state or filling of the orbitals than the ground state, so their energies don't measure the coupling of its spins.", "The crystal's relaxation began in space group P312 with 9 atoms in the primitive cell, and didn't keep that symmetry.", "Spins are parallel out to 5.05 Å, and opposed in all of the Os–Os pairs at 5.13 Å and in all at 5.17 Å.", "This is the lowest state found from 15 collinear starts. The list's distances and energies, per Os, are from rougher runs with fewer k-points, on the structure to which parallel spins first relaxed. With the two compared states relaxed and with the full k-points, this state lies 4.0 meV per Os below parallel spins. The list leaves out further states, from +36 up.", "This order ends lower than in the list, after a relaxation that strains the crystal by up to 1.4% and shifts atoms by up to 0.15 Å.", "Parallel spins gain 30 meV per Os on leaving the crystal's symmetry, under which the electrons share a degenerate level's orbitals equally. That comes from filling some of those orbitals rather than others, together with the distortion, and mostly from the filling if the atoms hardly move. The comparison of the orders allows for it.", "The ground state's band edges weren't searched for again with spin–orbit coupling, so its gap with that may be too wide.", "Without a U, the gap in r²SCAN of a compound with moments on an open d shell can be several times too narrow."]}}